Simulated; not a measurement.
{"formula": "GeO", "space_group": "Pca2_1", "property": "self-trapping of a carrier as a small polaron", "of": {"carrier": "hole"}, "method": {"name": "r²SCAN+rVV10 supercell at one k-point, searched from several distortions in PBEsol, with the carrier's self-interaction avoided by taking its energy from an orbital of the distorted, neutral cell and its forces from a run with a twentieth of it", "program": "VASP 6.6.1, with our DFT code for the permittivities", "known_error": "In 34 cases in oxides and halides, of which only three were free holes, it agreed with measurement on whether a carrier traps itself."}, "notes": ["A starting distortion around a single atom was calculated for Ge and O.", "The remaining notes are on the crystal's structure and ground state.", "The gap in r²SCAN+rVV10 is typically 20 to 30% too narrow, by our tests."], "structure": {"cell": {"a": 5.054, "b": 5.268, "c": 4.739}, "sites": [["Ge", "4a", 0.0372, 0.22, 0], ["O", "4a", 0.1232, 0.0951, 0.369]], "relaxed_in": "r²SCAN+rVV10", "starting_structure": "a guess, made by putting other elements into another crystal's structure, and relaxing or resizing it with learned potentials"}, "values": {"trapping_energy_eV": 0.0}, "ground_state": {"method": "r²SCAN+rVV10", "program": "our DFT code", "energy_above_hull_meV_per_atom": 170, "magnetic_order": "none"}, "notes_on_the_results": {"notes": ["The supercell has 64 atoms, and its images lie 10.5 Å apart. In that cell, at one mean-value k-point, away from Γ, VASP relaxed five starting distortions with PBEsol, in which none bound the hole, and then the likeliest of them with r²SCAN+rVV10. In r²SCAN+rVV10, at that k-point, the undistorted cell's highest filled orbital is 51% on Ge and 49% on O, counting only what lies within spheres about the atoms.", "No self-trapped hole was found. From the likeliest starting structure it spread too far to count as localised in both functionals, even when the forces that it exerts on the atoms were artificially increased. So the trapping energy is given as 0. A large polaron, wider than the cell, isn't ruled out."]}, "run_times": {"this_property": ["Our DFT code, r²SCAN single point, 2 runs (8 atoms): 8 s (96 k-points) and 16 s (300 k-points) on 4 vCPUs (AMD EPYC).", "Our DFT code, r²SCAN single point with band energies, 2 runs (8 atoms, 96 k-points): 10 s (bands at 21 k-points) and 19 s (bands at 114 k-points) on 4 vCPUs (AMD EPYC).", "Our DFT code, r²SCAN DFPT Γ-point phonons, permittivity and Born charges with their ground state (8 atoms, 108 k-points, further k-points of its own for the field's response): 20 s on 16 vCPUs (AMD EPYC)."]}}